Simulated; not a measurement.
{"formula": "SrAu2Al", "space_group": "Pnma", "property": "surface energy and work function", "of": {"face": "(1 0 1)", "termination": "Sr, with Au at 0.22 Å beneath it as cut"}, "method": {"name": "r²SCAN on a slab", "program": "dft", "known_error": "In our r²SCAN tests, work functions were 0.2 eV too low on average and up to 0.7 (37 faces of 16 crystals), and five elements' mean surface energies within 21% of measurement; compounds' are untested."}, "notes": ["The surface stress is rough: in our test on one face of a metal, it went from 0.8 to 1.9 N/m with the mesh and the thickness.", "The cut breaks 20.2 Sr–Au (3.23 to 3.56 Å), 6.7 Au–Au (2.88 Å) and 3.4 Au–Al (2.66 Å) bonds per nm², for the two new faces together.", "The slab is bare and stoichiometric. A learned potential (PET-OMat) chose its cut and starting positions, from which r²SCAN relaxed it. A reconstruction may have been missed, and no other thickness was tried.", "The values leave out spin–orbit coupling."], "caution": "The crystal's structure or ground state is in some doubt; see the notes after the results.", "structure": {"cell": {"a": 7.587, "b": 4.506, "c": 10.782}, "sites": [["Sr", "4c", 0.1497, 0.25, 0.1332], ["Au", "4c", 0.1457, 0.25, 0.8029], ["Au", "4c", 0.2016, 0.25, 0.4306], ["Al", "4c", 0.4696, 0.25, 0.8972]], "relaxed_in": "r²SCAN", "starting_structure": "a guess, made by putting other elements into another crystal's structure, and relaxing or resizing it with learned potentials", "slab": {"atoms": 32, "thickness_A": 12.4, "surface_cell": {"a": 4.51, "b": 13.18, "gamma": 90.0}}}, "values": {"surface_energy_J_per_m2": 0.95, "work_function_eV": 3.07, "tensile_surface_stress_averaged_over_directions_N_per_m": 0.4, "outer_atoms_move_out_from_slab_middle_A": {"Sr": -0.23}}, "ground_state": {"method": "r²SCAN", "program": "dft", "energy_above_hull_meV_per_atom": 0, "magnetic_order": "none"}, "notes_on_the_results": {"notes": ["Another cut of this face gives 0.94 J/m².", "The remaining notes are on the crystal's structure and ground state.", "Learned potentials relaxed some other structures of this formula and put them higher, and DFT didn't calculate them, so one may still be lower."]}, "run_times": {"this_property": ["The learned potential PET-OMat, first guess at the structure, which DFT may not use (16 atoms): 11 s on 4 vCPUs (AMD EPYC).", "The learned potential PET-OMat, screening and relaxations of candidate slabs, 4 runs (at most 112 atoms): from 30 s (1 face) to 4.0 min (15 faces) on 16 vCPUs (AMD EPYC), summing to 6.4 min.", "r²SCAN relaxation in a fixed cell, 4 runs (cell with vacuum): from 24 s (32 atoms, 24 k-points, 4 steps) to 42 s (32 atoms, 32 k-points, 4 steps) on 16 vCPUs, summing to 2.1 min.", "r²SCAN single point, 7 runs: from 31 s to 2.2 min (both of those: 32 atoms, 60 k-points, cell with vacuum) on 16 vCPUs, summing to 7.5 min.", "Together these used 4.3 vCPU-hours.", "These runs were for 4 cuts of its faces together."]}}